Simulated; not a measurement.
{"formula": "SrAl2Ge2", "space_group": "Pnma", "property": "plasma frequency and Fermi velocity", "method": {"name": "r²SCAN", "program": "The DFT code and BoltzTraP2 26.3.1", "known_error": "In our tests on 28 metals, its plasma frequencies missed the measured ones by 13% in the median and were mostly too high, most of all in the magnets Fe and FeSn, at 1.7 and 2.6 times the measured."}, "notes": ["BoltzTraP2 interpolated the bands from 3762 irreducible k-points. The sums over the Fermi surface are at 300 K, without spin–orbit coupling. The plasma frequency is Drude's, unscreened. All electrons are taken to have one mean free path λ, which isn't calculated. Correlations that make electrons heavier are left out."], "caution": "Some of these results are doubtful; see the notes after them.", "values": {"plasma_frequency_eV": 0.58, "rms_fermi_velocity_1e5_m_per_s": 2.61, "resistivity_times_mean_free_path_1e-16_ohm_m2": 430, "lowest_plasma_frequency_eV": 0.32, "highest_plasma_frequency_eV": 0.82, "resistivity_times_mean_free_path_along_best_axis_1e-16_ohm_m2": 247, "resistivity_times_mean_free_path_along_worst_axis_1e-16_ohm_m2": null}, "structure": {"cell": {"a": 10.136, "b": 4.168, "c": 10.822}, "sites": [["Sr", "4c", 0.2485, 0.25, 0.1808], ["Al", "4c", 0.4042, 0.25, 0.453], ["Al", "4c", 0.4558, 0.25, 0.8889], ["Ge", "4c", 0.0224, 0.25, 0.8364], ["Ge", "4c", 0.1556, 0.25, 0.4648]], "relaxed_in": "r²SCAN", "starting_structure": "a guess, made by putting other elements into another crystal's structure, and relaxing or resizing it with learned potentials"}, "ground_state": {"method": "r²SCAN", "program": "dft", "energy_above_hull_meV_per_atom": 44, "magnetic_order": "none"}, "notes_on_the_results": {"notes": ["The plasma frequency is 0.82 eV along b, 0.48 along a and 0.32 along c, with a root mean square of 0.58. On their own k-mesh, these sums have 0.043 states per eV and atom at the Fermi level.", "The resistivity times λ is 247 × 10⁻¹⁶ Ω m² along b, 492 along a and 1100 along c, with a harmonic mean of 430. A product of over 999 isn't given as a value, since it is only rough, and the k-mesh's noise can make it far too low.", "In this method it has few carriers, whose number rests on a slight overlap of the bands, so these figures are only rough.", "The remaining notes are on the crystal's structure and ground state.", "The crystal lies 44 meV per atom above another structure of this formula, one from the Materials Project in space group P-3m1.", "The ground state's bands, in r²SCAN, touch or overlap only slightly, and that functional can close a real gap."]}, "run_times": {"this_property": ["r²SCAN single point with band energies, 13 runs (20 atoms, 96 k-points): from 14 s (bands at 99 k-points) to 2.0 min (bands at 1,254 k-points) on 16 vCPUs, summing to 10 min.", "BoltzTraP2, band interpolation and Boltzmann transport, 5 runs (20 atoms): from 3 s (8 bands, 46 irreducible k-points) to 16 s (8 bands, 1,414 irreducible k-points) on 4 vCPUs (AMD EPYC), summing to 30 s.", "BoltzTraP2, band interpolation and Boltzmann transport (20 atoms, 8 bands, 3,762 irreducible k-points): 43 s on 32 vCPUs (Intel Xeon).", "Together these used 3.1 vCPU-hours."]}}